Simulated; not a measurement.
{"formula": "YHg2", "space_group": "P6/mmm", "property": "Bader charges", "method": {"name": "r²SCAN, with Bader's analysis of the density", "program": "our DFT code", "known_error": "In our tests on over 100 crystals, our DFT code's and VASP's mean charges of an element differed by 0.01 e in the median, and by about 0.3 e at most, in perchlorates, where our DFT code's match a calculation with all the electrons."}, "notes": ["A Bader charge is not an oxidation state: in a salt it's usually smaller, and in an alloy it also counts how the atoms share the space.", "Our own script averages the atoms' charges, and gives any maximum of the density on a bond between two like atoms of a non-metal or metalloid to those atoms.", "Electrons between the atoms, as in an electride, count as an atom's unless the density has a maximum there.", "The values leave out spin–orbit coupling."], "caution": "The crystal's structure or ground state is in some doubt; see the notes after the results.", "structure": {"cell": {"a": 4.867, "c": 3.487}, "sites": [["Y", "1a", 0, 0, 0], ["Hg", "2d", "1/3", "2/3", 0.5]], "relaxed_in": "r²SCAN", "starting_structure": "a measured one from the Crystallography Open Database"}, "values": {"mean_charges_e": {"Y": 1.66, "Hg": -0.83}, "mean_basin_volumes_Å3": {"Y": 17.1, "Hg": 27.2}}, "ground_state": {"method": "r²SCAN", "program": "our DFT code", "energy_above_hull_meV_per_atom": 8, "magnetic_order": "ferromagnetic"}, "notes_on_the_results": {"notes": ["The remaining notes are on the crystal's structure and ground state.", "Learned potentials relaxed some other structures of this formula and put them higher, and DFT didn't calculate them, so one may still be lower.", "DFT often gives a metal weak moments that the real one lacks, so this one's may not be real."]}, "run_times": {"this_property": ["Our DFT code, r²SCAN single point with Bader charges (3 atoms, 3,724 k-points, spin-polarised): 45 s on 4 vCPUs (AMD EPYC)."]}}